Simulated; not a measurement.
{"material": "amorphous La₀.₉Si₀.₁O₁.₁₃N₀.₂₈ on GaN", "family": "amorphous insulators on GaN and silicon carbide", "design": {"channel": "GaN", "host": "La", "guest": "Si", "share": 0.1, "nitrogen": 0.2}, "what": "one periodic stack of amorphous La₀.₉Si₀.₁O₁.₁₃N₀.₂₈ and GaN(0001), with two interfaces", "formula": "Ga120La37H18N133O53Si4", "method": "Quenched from the melt with the learned potential PET-MAD, and partly relaxed in r²SCAN with the channel's inner planes held. The barriers use this stack's line-up, HSE06 edges for the channel, and dielectric-dependent PBE0 edges for the vibrating glass. The channel is two mirrored halves, whose backs are capped with hydrogen and face each other across a gap.", "check_against_measurements": {"summary": "Barriers for holes were compared with 18 photoemission values from three groups, mostly of simple oxides on GaN. A change of insulator within one group's values was 0.63 eV off, against 1.03 eV for predicting no change, but among the metal oxides alone it was hardly better than predicting no change. Barriers for electrons failed the same check (1.6 eV off, no better than no change), and oxynitrides, the interface's own dipole and the other properties are unchecked.", "properties": {"barrier for holes": {"bar": "missed, with an error in a change of 0.63 eV, where 0.5 was allowed and predicting no change gives 1.03", "least_change_taken_as_resolved": "0.65 eV"}}, "failed": {"barrier for electrons": "an error in a change of 1.63 eV, against a bar of 0.50 and 1.60 for predicting no change"}}, "known_limit": "Against 12 measured cases on GaN and SiC, ten of this method's conduction edges were within about 0.8 eV, as often high as low. MgO's was about 3 eV too low, and that of an oxide of Al and Ti 1.5 eV too high. So a change in the barrier for electrons between insulators was no better than predicting none.", "caveats": ["By our own rule, a cell is partly crystallised if its cations' strongest Bragg peak is over half a perfect crystal's. Glassy ones have 0.15 to 0.4 of it, and some lie between.", "The hybrid's gaps of these glasses can miss those of real films by about 2 eV either way. Silica's is 9.9 eV against a measured 8.9 (Afanas'ev and Stesmans, 2000), and MgO's barriers on GaN are 2.3 eV for holes and 0.1 for electrons, against a measured 1.2 and 2.8 (Supardan and colleagues, 2019)."], "against_photoemission": "This very pair wasn't compared. In the check's La₂O₃ on GaN, the barrier for holes is 0.97 eV below one group's measured value. Nitrogen moves the valence edge, and this design may miss by another amount.", "quench_ps": 13.8, "partly_crystallised": false, "strongest_bragg_peak_of_the_cations": 0.4, "barriers_ev": {"electrons": 1.235, "holes": -0.691}, "r2scan_gap_at_one_k_point_ev": 1.293, "largest_force_left_ev_angstrom": 0.362, "structure_from_learned_potential": {"lattice_angstrom": [[9.567, 5.524, 0.0], [-9.567, 5.524, 0.0], [0.0, 0.0, 49.183]], "sites_fractional": [["Ga", 0.0095, 0.5097, 0.573], ["Ga", 0.1711, 0.8598, 0.5699], ["Ga", 0.0132, 0.998, 0.5703], ["Ga", 0.1849, 0.3443, 0.569], ["Ga", 0.336, 0.6763, 0.5611], ["Ga", 0.3163, 0.1629, 0.571], ["Ga", 0.4753, 0.4805, 0.5699], ["Ga", 0.6585, 0.8202, 0.5736], ["Ga", 0.5059, 0.0057, 0.5708], ["Ga", 0.6631, 0.3301, 0.5726], ["Ga", 0.8306, 0.6631, 0.5708], ["Ga", 0.8531, 0.1686, 0.5754], ["N", 0.1694, 0.6824, 0.559], ["N", 0.3432, 0.0095, 0.5565], ["N", 0.1609, 0.1695, 0.5549], ["N", 0.3341, 0.5115, 0.5534], ["N", 0.5066, 0.8408, 0.5568], ["N", 0.4962, 0.3244, 0.5578], ["N", 0.656, 0.6526, 0.5589], ["N", 0.835, 0.9919, 0.561], ["N", 0.6798, 0.1696, 0.5603], ["N", 0.8344, 0.4965, 0.5595], ["N", 0.9938, 0.8265, 0.5558], ["N", 0.0109, 0.3419, 0.5592], ["Ga", 0.1637, 0.668, 0.5171], ["Ga", 0.3352, 0.0017, 0.5173], ["Ga", 0.166, 0.1665, 0.5163], ["Ga", 0.3335, 0.4993, 0.5149], ["Ga", 0.504, 0.8372, 0.5166], ["Ga", 0.5, 0.3314, 0.518], ["Ga", 0.6652, 0.6649, 0.5186], ["Ga", 0.8338, 0.9993, 0.5194], ["Ga", 0.6697, 0.168, 0.5191], ["Ga", 0.8328, 0.4991, 0.5187], ["Ga", 0.9985, 0.8323, 0.5168], ["Ga", 0.0008, 0.3338, 0.5188], ["N", 0.0, 0.5, 0.5047], ["N", 0.1667, 0.8333, 0.5047], ["N", 0.0, 0.0, 0.5047], ["N", 0.1667, 0.3333, 0.5047], ["N", 0.3333, 0.6667, 0.5047], ["N", 0.3333, 0.1667, 0.5047], ["N", 0.5, 0.5, 0.5047], ["N", 0.6667, 0.8333, 0.5047], ["N", 0.5, 0.0, 0.5047], ["N", 0.6667, 0.3333, 0.5047], ["N", 0.8333, 0.6667, 0.5047], ["N", 0.8333, 0.1667, 0.5047], ["Ga", 0.0, 0.5, 0.4649], ["Ga", 0.1667, 0.8333, 0.4649], ["Ga", 0.0, 0.0, 0.4649], ["Ga", 0.1667, 0.3333, 0.4649], ["Ga", 0.3333, 0.6667, 0.4649], ["Ga", 0.3333, 0.1667, 0.4649], ["Ga", 0.5, 0.5, 0.4649], ["Ga", 0.6667, 0.8333, 0.4649], ["Ga", 0.5, 0.0, 0.4649], ["Ga", 0.6667, 0.3333, 0.4649], ["Ga", 0.8333, 0.6667, 0.4649], ["Ga", 0.8333, 0.1667, 0.4649], ["N", 0.1667, 0.6667, 0.4518], ["N", 0.3333, 1.0, 0.4518], ["N", 0.1667, 0.1667, 0.4518], ["N", 0.3333, 0.5, 0.4518], ["N", 0.5, 0.8333, 0.4518], ["N", 0.5, 0.3333, 0.4518], ["N", 0.6667, 0.6667, 0.4518], ["N", 0.8333, 1.0, 0.4518], ["N", 0.6667, 0.1667, 0.4518], ["N", 0.8333, 0.5, 0.4518], ["N", 0.0, 0.8333, 0.4518], ["N", 1.0, 0.3333, 0.4518], ["Ga", 0.1667, 0.6667, 0.4121], ["Ga", 0.3333, 1.0, 0.4121], ["Ga", 0.1667, 0.1667, 0.4121], ["Ga", 0.3333, 0.5, 0.4121], ["Ga", 0.5, 0.8333, 0.4121], ["Ga", 0.5, 0.3333, 0.4121], ["Ga", 0.6667, 0.6667, 0.4121], ["Ga", 0.8333, 1.0, 0.4121], ["Ga", 0.6667, 0.1667, 0.4121], ["Ga", 0.8333, 0.5, 0.4121], ["Ga", 0.0, 0.8333, 0.4121], ["Ga", 1.0, 0.3333, 0.4121], ["N", 0.0, 0.5, 0.399], ["N", 0.1667, 0.8333, 0.399], ["N", 0.0, 0.0, 0.399], ["N", 0.1667, 0.3333, 0.399], ["N", 0.3333, 0.6667, 0.399], ["N", 0.3333, 0.1667, 0.399], ["N", 0.5, 0.5, 0.399], ["N", 0.6667, 0.8333, 0.399], ["N", 0.5, 0.0, 0.399], ["N", 0.6667, 0.3333, 0.399], ["N", 0.8333, 0.6667, 0.399], ["N", 0.8333, 0.1667, 0.399], ["Ga", 0.0, 0.5, 0.3592], ["Ga", 0.1667, 0.8333, 0.3592], ["Ga", 0.0, 0.0, 0.3592], ["Ga", 0.1667, 0.3333, 0.3592], ["Ga", 0.3333, 0.6667, 0.3592], ["Ga", 0.3333, 0.1667, 0.3592], ["Ga", 0.5, 0.5, 0.3592], ["Ga", 0.6667, 0.8333, 0.3592], ["Ga", 0.5, 0.0, 0.3592], ["Ga", 0.6667, 0.3333, 0.3592], ["Ga", 0.8333, 0.6667, 0.3592], ["Ga", 0.8333, 0.1667, 0.3592], ["N", 0.1667, 0.6667, 0.3462], ["N", 0.3333, 1.0, 0.3462], ["N", 0.1667, 0.1667, 0.3462], ["N", 0.3333, 0.5, 0.3462], ["N", 0.5, 0.8333, 0.3462], ["N", 0.5, 0.3333, 0.3462], ["N", 0.6667, 0.6667, 0.3462], ["N", 0.8333, 1.0, 0.3462], ["N", 0.6667, 0.1667, 0.3462], ["N", 0.8333, 0.5, 0.3462], ["N", 0.0, 0.8333, 0.3462], ["N", 1.0, 0.3333, 0.3462], ["H", 0.3333, 1.0, 0.3255], ["H", 0.1667, 0.1667, 0.3255], ["H", 0.3333, 0.5, 0.3255], ["H", 0.5, 0.8333, 0.3255], ["H", 0.6667, 0.6667, 0.3255], ["H", 0.6667, 0.1667, 0.3255], ["H", 0.8333, 0.5, 0.3255], ["H", 0.0, 0.8333, 0.3255], ["H", 1.0, 0.3333, 0.3255], ["Ga", 0.0064, 0.5012, 0.9975], ["Ga", 0.1706, 0.8415, 0.9994], ["Ga", 0.9934, 0.9911, 0.0023], ["Ga", 0.1703, 0.3289, 0.0005], ["Ga", 0.3339, 0.6678, 0.9997], ["Ga", 0.3366, 0.1624, 0.9984], ["Ga", 0.5009, 0.5027, 0.0101], ["Ga", 0.6654, 0.8327, 0.003], ["Ga", 0.5011, 0.9981, 0.9961], ["Ga", 0.6744, 0.3304, 0.0011], ["Ga", 0.8353, 0.6641, 0.9964], ["Ga", 0.8362, 0.1666, 0.9999], ["N", 0.1684, 0.6704, 0.0121], ["N", 0.341, 0.0026, 0.0127], ["N", 0.167, 0.1591, 0.0124], ["N", 0.3318, 0.4997, 0.0143], ["N", 0.4991, 0.8337, 0.0129], ["N", 0.5038, 0.3337, 0.0124], ["N", 0.6717, 0.6668, 0.0142], ["N", 0.8323, 0.0006, 0.0141], ["N", 0.6673, 0.1624, 0.0133], ["N", 0.8384, 0.5012, 0.0115], ["N", 0.9969, 0.827, 0.0134], ["N", 0.0044, 0.3338, 0.0122], ["Ga", 0.1663, 0.6673, 0.0521], ["Ga", 0.3349, 0.9998, 0.0522], ["Ga", 0.167, 0.1654, 0.0526], ["Ga", 0.3304, 0.5004, 0.0543], ["Ga", 0.4991, 0.8343, 0.0526], ["Ga", 0.5003, 0.3301, 0.0537], ["Ga", 0.6708, 0.6693, 0.0542], ["Ga", 0.8337, 0.0013, 0.0536], ["Ga", 0.6661, 0.1646, 0.0526], ["Ga", 0.8351, 0.5013, 0.0519], ["Ga", 0.9998, 0.8318, 0.0527], ["Ga", 0.9999, 0.3338, 0.0523], ["N", 0.0, 0.5, 0.0658], ["N", 0.1667, 0.8333, 0.0658], ["N", 0.0, 0.0, 0.0658], ["N", 0.1667, 0.3333, 0.0658], ["N", 0.3333, 0.6667, 0.0658], ["N", 0.3333, 0.1667, 0.0658], ["N", 0.5, 0.5, 0.0658], ["N", 0.6667, 0.8333, 0.0658], ["N", 0.5, 0.0, 0.0658], ["N", 0.6667, 0.3333, 0.0658], ["N", 0.8333, 0.6667, 0.0658], ["N", 0.8333, 0.1667, 0.0658], ["Ga", 0.0, 0.5, 0.1056], ["Ga", 0.1667, 0.8333, 0.1056], ["Ga", 0.0, 0.0, 0.1056], ["Ga", 0.1667, 0.3333, 0.1056], ["Ga", 0.3333, 0.6667, 0.1056], ["Ga", 0.3333, 0.1667, 0.1056], ["Ga", 0.5, 0.5, 0.1056], ["Ga", 0.6667, 0.8333, 0.1056], ["Ga", 0.5, 0.0, 0.1056], ["Ga", 0.6667, 0.3333, 0.1056], ["Ga", 0.8333, 0.6667, 0.1056], ["Ga", 0.8333, 0.1667, 0.1056], ["N", 0.1667, 0.6667, 0.1186], ["N", 0.3333, 1.0, 0.1186], ["N", 0.1667, 0.1667, 0.1186], ["N", 0.3333, 0.5, 0.1186], ["N", 0.5, 0.8333, 0.1186], ["N", 0.5, 0.3333, 0.1186], ["N", 0.6667, 0.6667, 0.1186], ["N", 0.8333, 1.0, 0.1186], ["N", 0.6667, 0.1667, 0.1186], ["N", 0.8333, 0.5, 0.1186], ["N", 0.0, 0.8333, 0.1186], ["N", 1.0, 0.3333, 0.1186], ["Ga", 0.1667, 0.6667, 0.1584], ["Ga", 0.3333, 1.0, 0.1584], ["Ga", 0.1667, 0.1667, 0.1584], ["Ga", 0.3333, 0.5, 0.1584], ["Ga", 0.5, 0.8333, 0.1584], ["Ga", 0.5, 0.3333, 0.1584], ["Ga", 0.6667, 0.6667, 0.1584], ["Ga", 0.8333, 1.0, 0.1584], ["Ga", 0.6667, 0.1667, 0.1584], ["Ga", 0.8333, 0.5, 0.1584], ["Ga", 0.0, 0.8333, 0.1584], ["Ga", 1.0, 0.3333, 0.1584], ["N", 0.0, 0.5, 0.1714], ["N", 0.1667, 0.8333, 0.1714], ["N", 0.0, 0.0, 0.1714], ["N", 0.1667, 0.3333, 0.1714], ["N", 0.3333, 0.6667, 0.1714], ["N", 0.3333, 0.1667, 0.1714], ["N", 0.5, 0.5, 0.1714], ["N", 0.6667, 0.8333, 0.1714], ["N", 0.5, 0.0, 0.1714], ["N", 0.6667, 0.3333, 0.1714], ["N", 0.8333, 0.6667, 0.1714], ["N", 0.8333, 0.1667, 0.1714], ["Ga", 0.0, 0.5, 0.2112], ["Ga", 0.1667, 0.8333, 0.2112], ["Ga", 0.0, 0.0, 0.2112], ["Ga", 0.1667, 0.3333, 0.2112], ["Ga", 0.3333, 0.6667, 0.2112], ["Ga", 0.3333, 0.1667, 0.2112], ["Ga", 0.5, 0.5, 0.2112], ["Ga", 0.6667, 0.8333, 0.2112], ["Ga", 0.5, 0.0, 0.2112], ["Ga", 0.6667, 0.3333, 0.2112], ["Ga", 0.8333, 0.6667, 0.2112], ["Ga", 0.8333, 0.1667, 0.2112], ["N", 0.1667, 0.6667, 0.2242], ["N", 0.3333, 1.0, 0.2242], ["N", 0.1667, 0.1667, 0.2242], ["N", 0.3333, 0.5, 0.2242], ["N", 0.5, 0.8333, 0.2242], ["N", 0.5, 0.3333, 0.2242], ["N", 0.6667, 0.6667, 0.2242], ["N", 0.8333, 1.0, 0.2242], ["N", 0.6667, 0.1667, 0.2242], ["N", 0.8333, 0.5, 0.2242], ["N", 0.0, 0.8333, 0.2242], ["N", 1.0, 0.3333, 0.2242], ["H", 0.3333, 1.0, 0.245], ["H", 0.1667, 0.1667, 0.245], ["H", 0.3333, 0.5, 0.245], ["H", 0.5, 0.8333, 0.245], ["H", 0.6667, 0.6667, 0.245], ["H", 0.6667, 0.1667, 0.245], ["H", 0.8333, 0.5, 0.245], ["H", 0.0, 0.8333, 0.245], ["H", 1.0, 0.3333, 0.245], ["La", 0.8448, 0.9447, 0.7574], ["La", 0.6833, 0.1067, 0.6976], ["O", 0.0801, 0.2417, 0.9107], ["N", 0.9111, 0.184, 0.6135], ["O", 0.3275, 0.5829, 0.7731], ["La", 0.1901, 0.8322, 0.8188], ["O", 0.69, 0.1863, 0.9184], ["O", 0.1731, 0.8887, 0.9636], ["O", 0.312, 0.2878, 0.8505], ["La", 0.8558, 0.3513, 0.6314], ["O", 0.7354, 0.5233, 0.7633], ["O", 0.4125, 0.2845, 0.7664], ["O", 0.7462, 0.737, 0.6602], ["Si", 0.8118, 0.8221, 0.9514], ["La", 0.0507, 0.0914, 0.7003], ["O", 0.034, 0.5337, 0.6106], ["O", 0.2472, 0.0681, 0.8106], ["O", 0.4354, 0.536, 0.9229], ["O", 0.4452, 0.6909, 0.8727], ["Si", 0.6783, 0.1686, 0.9516], ["O", 0.0326, 0.5152, 0.9603], ["O", 0.4558, 0.8546, 0.7127], ["N", 0.6033, 0.774, 0.6106], ["La", 0.0371, 0.8263, 0.6346], ["O", 0.229, 0.6977, 0.8542], ["O", 0.2206, 0.8539, 0.7683], ["O", 0.2009, 0.3243, 0.9641], ["O", 0.5888, 0.9127, 0.6609], ["La", 0.2048, 0.0662, 0.7636], ["La", 0.1448, 0.1044, 0.9388], ["La", 0.5199, 0.5328, 0.762], ["La", 0.4533, 0.2843, 0.816], ["O", 0.6721, 0.3088, 0.9631], ["La", 0.0156, 0.4807, 0.8458], ["Si", 0.3541, 0.7724, 0.8774], ["La", 0.3841, 0.6207, 0.8219], ["O", 0.1037, 0.6738, 0.711], ["O", 0.0375, 0.0232, 0.6524], ["La", 0.6061, 0.7639, 0.6983], ["N", 0.5066, 0.3124, 0.9072], ["La", 0.4277, 0.8271, 0.7619], ["O", 0.8758, 0.3245, 0.6776], ["La", 0.4108, 0.7775, 0.6323], ["O", 0.9459, 0.9657, 0.9647], ["O", 0.4972, 0.1323, 0.6762], ["La", 0.8559, 0.1166, 0.899], ["O", 0.2573, 0.8759, 0.6508], ["La", 0.1817, 0.463, 0.9339], ["N", 0.8099, 0.9882, 0.7071], ["La", 0.5255, 0.4162, 0.9476], ["La", 0.9081, 0.7995, 0.8817], ["O", 0.2751, 0.0935, 0.715], ["N", 0.4583, 0.9506, 0.8762], ["O", 0.8411, 0.6833, 0.6085], ["O", 0.3608, 0.1896, 0.9609], ["La", 0.4642, 0.4734, 0.8778], ["La", 0.0598, 0.4438, 0.7068], ["La", 0.4104, 0.0574, 0.9143], ["La", 0.1489, 0.2395, 0.6296], ["O", 0.3441, 0.6593, 0.9628], ["O", 0.9645, 0.438, 0.751], ["La", 0.619, 0.0343, 0.8378], ["La", 0.4885, 0.2743, 0.7118], ["O", 0.8215, 0.1735, 0.9622], ["O", 0.4159, 0.3444, 0.6604], ["Si", 0.3668, 0.4444, 0.6762], ["O", 0.6138, 0.77, 0.7489], ["O", 0.0924, 0.2734, 0.7314], ["N", 0.8203, 0.6749, 0.9574], ["La", 0.2842, 0.8935, 0.6982], ["O", 0.7966, 0.8641, 0.9199], ["N", 0.6114, 0.1804, 0.7356], ["O", 0.6416, 0.3238, 0.6115], ["N", 0.9833, 0.5963, 0.8098], ["O", 0.9469, 0.5977, 0.8935], ["O", 0.9055, 0.8109, 0.7829], ["La", 0.5074, 0.7832, 0.9318], ["O", 0.0099, 0.8557, 0.8411], ["La", 0.7998, 0.6504, 0.8156], ["O", 0.6705, 0.8101, 0.9658], ["La", 0.6126, 0.5753, 0.6297], ["O", 0.2854, 0.7283, 0.9087], ["N", 0.528, 0.0132, 0.9574], ["La", 0.0851, 0.116, 0.8341], ["O", 0.0367, 0.1326, 0.7873], ["O", 0.1413, 0.4035, 0.8227], ["N", 0.3294, 0.3689, 0.5987], ["O", 0.8318, 0.2684, 0.8669], ["La", 0.0619, 0.7094, 0.9348], ["La", 0.7835, 0.9484, 0.6381], ["O", 0.478, 0.9867, 0.6083], ["La", 0.1102, 0.3698, 0.7747], ["N", 0.1632, 0.9999, 0.5991], ["La", 0.7355, 0.3201, 0.7705], ["O", 0.0107, 0.917, 0.7338], ["O", 0.7042, 0.5669, 0.866], ["N", 0.5363, 0.5356, 0.8098], ["O", 0.1944, 0.36, 0.6747], ["N", 0.4638, 0.8586, 0.8091], ["O", 0.631, 0.2234, 0.8158], ["La", 0.9869, 0.6849, 0.7536], ["O", 0.1286, 0.9359, 0.9078], ["La", 0.7412, 0.3923, 0.8903], ["La", 0.4291, 0.1327, 0.6337], ["O", 0.4395, 0.482, 0.7067], ["O", 0.4277, 0.5938, 0.66], ["O", 0.8744, 0.0036, 0.8623]]}, "structure_after_r2scan": {"lattice_angstrom": [[9.567, 5.524, 0.0], [-9.567, 5.524, 0.0], [0.0, 0.0, 49.183]], "sites_fractional": [["Ga", 0.011, 0.5069, 0.5729], ["Ga", 0.1679, 0.859, 0.5704], ["Ga", 0.0117, 0.995, 0.5703], ["Ga", 0.1808, 0.3373, 0.568], ["Ga", 0.3352, 0.6756, 0.562], ["Ga", 0.3119, 0.1645, 0.5723], ["Ga", 0.4731, 0.4758, 0.5702], ["Ga", 0.6598, 0.8239, 0.5743], ["Ga", 0.5018, 0.0077, 0.5714], ["Ga", 0.6611, 0.3309, 0.5722], ["Ga", 0.8333, 0.6618, 0.5708], ["Ga", 0.8492, 0.1699, 0.5754], ["N", 0.1686, 0.6814, 0.5589], ["N", 0.34, 0.0098, 0.5566], ["N", 0.1578, 0.1649, 0.5542], ["N", 0.3332, 0.5102, 0.5541], ["N", 0.5049, 0.8413, 0.5575], ["N", 0.4954, 0.3239, 0.5571], ["N", 0.6558, 0.6522, 0.56], ["N", 0.8352, 0.9936, 0.5609], ["N", 0.6768, 0.1695, 0.56], ["N", 0.8357, 0.4949, 0.5592], ["N", 0.9914, 0.8243, 0.5551], ["N", 0.01, 0.3398, 0.5586], ["Ga", 0.1637, 0.6684, 0.5176], ["Ga", 0.3348, 0.0021, 0.5178], ["Ga", 0.166, 0.1657, 0.5162], ["Ga", 0.3336, 0.4996, 0.5154], ["Ga", 0.5038, 0.8375, 0.5173], ["Ga", 0.4996, 0.331, 0.518], ["Ga", 0.6651, 0.6645, 0.5192], ["Ga", 0.8344, 0.9997, 0.5198], ["Ga", 0.6691, 0.1678, 0.5194], ["Ga", 0.8331, 0.4989, 0.5189], ["Ga", 0.9984, 0.8323, 0.5168], ["Ga", 0.0005, 0.3334, 0.5188], ["N", 0.0, 0.5, 0.5047], ["N", 0.1667, 0.8333, 0.5047], ["N", 0.0, 0.0, 0.5047], ["N", 0.1667, 0.3333, 0.5047], ["N", 0.3333, 0.6667, 0.5047], ["N", 0.3333, 0.1667, 0.5047], ["N", 0.5, 0.5, 0.5047], ["N", 0.6667, 0.8333, 0.5047], ["N", 0.5, 0.0, 0.5047], ["N", 0.6667, 0.3333, 0.5047], ["N", 0.8333, 0.6667, 0.5047], ["N", 0.8333, 0.1667, 0.5047], ["Ga", 0.0, 0.5, 0.4649], ["Ga", 0.1667, 0.8333, 0.4649], ["Ga", 0.0, 0.0, 0.4649], ["Ga", 0.1667, 0.3333, 0.4649], ["Ga", 0.3333, 0.6667, 0.4649], ["Ga", 0.3333, 0.1667, 0.4649], ["Ga", 0.5, 0.5, 0.4649], ["Ga", 0.6667, 0.8333, 0.4649], ["Ga", 0.5, 0.0, 0.4649], ["Ga", 0.6667, 0.3333, 0.4649], ["Ga", 0.8333, 0.6667, 0.4649], ["Ga", 0.8333, 0.1667, 0.4649], ["N", 0.1667, 0.6667, 0.4518], ["N", 0.3333, 1.0, 0.4518], ["N", 0.1667, 0.1667, 0.4518], ["N", 0.3333, 0.5, 0.4518], ["N", 0.5, 0.8333, 0.4518], ["N", 0.5, 0.3333, 0.4518], ["N", 0.6667, 0.6667, 0.4518], ["N", 0.8333, 1.0, 0.4518], ["N", 0.6667, 0.1667, 0.4518], ["N", 0.8333, 0.5, 0.4518], ["N", 0.0, 0.8333, 0.4518], ["N", 1.0, 0.3333, 0.4518], ["Ga", 0.1667, 0.6667, 0.4121], ["Ga", 0.3333, 1.0, 0.4121], ["Ga", 0.1667, 0.1667, 0.4121], ["Ga", 0.3333, 0.5, 0.4121], ["Ga", 0.5, 0.8333, 0.4121], ["Ga", 0.5, 0.3333, 0.4121], ["Ga", 0.6667, 0.6667, 0.4121], ["Ga", 0.8333, 1.0, 0.4121], ["Ga", 0.6667, 0.1667, 0.4121], ["Ga", 0.8333, 0.5, 0.4121], ["Ga", 0.0, 0.8333, 0.4121], ["Ga", 1.0, 0.3333, 0.4121], ["N", 0.0, 0.5, 0.399], ["N", 0.1667, 0.8333, 0.399], ["N", 0.0, 0.0, 0.399], ["N", 0.1667, 0.3333, 0.399], ["N", 0.3333, 0.6667, 0.399], ["N", 0.3333, 0.1667, 0.399], ["N", 0.5, 0.5, 0.399], ["N", 0.6667, 0.8333, 0.399], ["N", 0.5, 0.0, 0.399], ["N", 0.6667, 0.3333, 0.399], ["N", 0.8333, 0.6667, 0.399], ["N", 0.8333, 0.1667, 0.399], ["Ga", 0.0, 0.5, 0.3592], ["Ga", 0.1667, 0.8333, 0.3592], ["Ga", 0.0, 0.0, 0.3592], ["Ga", 0.1667, 0.3333, 0.3592], ["Ga", 0.3333, 0.6667, 0.3592], ["Ga", 0.3333, 0.1667, 0.3592], ["Ga", 0.5, 0.5, 0.3592], ["Ga", 0.6667, 0.8333, 0.3592], ["Ga", 0.5, 0.0, 0.3592], ["Ga", 0.6667, 0.3333, 0.3592], ["Ga", 0.8333, 0.6667, 0.3592], ["Ga", 0.8333, 0.1667, 0.3592], ["N", 0.1667, 0.6667, 0.3462], ["N", 0.3333, 1.0, 0.3462], ["N", 0.1667, 0.1667, 0.3462], ["N", 0.3333, 0.5, 0.3462], ["N", 0.5, 0.8333, 0.3462], ["N", 0.5, 0.3333, 0.3462], ["N", 0.6667, 0.6667, 0.3462], ["N", 0.8333, 1.0, 0.3462], ["N", 0.6667, 0.1667, 0.3462], ["N", 0.8333, 0.5, 0.3462], ["N", 0.0, 0.8333, 0.3462], ["N", 1.0, 0.3333, 0.3462], ["H", 0.3333, 1.0, 0.3255], ["H", 0.1667, 0.1667, 0.3255], ["H", 0.3333, 0.5, 0.3255], ["H", 0.5, 0.8333, 0.3255], ["H", 0.6667, 0.6667, 0.3255], ["H", 0.6667, 0.1667, 0.3255], ["H", 0.8333, 0.5, 0.3255], ["H", 0.0, 0.8333, 0.3255], ["H", 1.0, 0.3333, 0.3255], ["Ga", 0.0021, 0.4981, 0.9964], ["Ga", 0.1653, 0.8437, 0.0019], ["Ga", 0.9894, 0.9881, 0.0027], ["Ga", 0.1692, 0.3302, 0.9998], ["Ga", 0.3301, 0.6698, 0.9983], ["Ga", 0.3351, 0.161, 0.9982], ["Ga", 0.4996, 0.5027, 0.0096], ["Ga", 0.6633, 0.8319, 0.0026], ["Ga", 0.4979, 0.9968, 0.9964], ["Ga", 0.6715, 0.3293, 0.9999], ["Ga", 0.8326, 0.6623, 0.996], ["Ga", 0.8329, 0.1651, 0.9998], ["N", 0.164, 0.6695, 0.0118], ["N", 0.3399, 0.0032, 0.0136], ["N", 0.1644, 0.1589, 0.012], ["N", 0.3307, 0.5021, 0.0135], ["N", 0.4965, 0.8317, 0.0128], ["N", 0.5022, 0.3333, 0.0124], ["N", 0.6699, 0.6668, 0.0143], ["N", 0.8289, 0.9998, 0.0143], ["N", 0.6653, 0.163, 0.0133], ["N", 0.8356, 0.4988, 0.0112], ["N", 0.9905, 0.8246, 0.0146], ["N", 0.0027, 0.3328, 0.0119], ["Ga", 0.1655, 0.6666, 0.0518], ["Ga", 0.3354, 0.0006, 0.0526], ["Ga", 0.1668, 0.1654, 0.0522], ["Ga", 0.3302, 0.5009, 0.0537], ["Ga", 0.4986, 0.8339, 0.0523], ["Ga", 0.5005, 0.3302, 0.0533], ["Ga", 0.6708, 0.6693, 0.0539], ["Ga", 0.8329, 0.0011, 0.0534], ["Ga", 0.6659, 0.165, 0.0524], ["Ga", 0.8347, 0.501, 0.0514], ["Ga", 0.9984, 0.8314, 0.0533], ["Ga", 0.9996, 0.3337, 0.0519], ["N", 0.0, 0.5, 0.0658], ["N", 0.1667, 0.8333, 0.0658], ["N", 0.0, 0.0, 0.0658], ["N", 0.1667, 0.3333, 0.0658], ["N", 0.3333, 0.6667, 0.0658], ["N", 0.3333, 0.1667, 0.0658], ["N", 0.5, 0.5, 0.0658], ["N", 0.6667, 0.8333, 0.0658], ["N", 0.5, 0.0, 0.0658], ["N", 0.6667, 0.3333, 0.0658], ["N", 0.8333, 0.6667, 0.0658], ["N", 0.8333, 0.1667, 0.0658], ["Ga", 0.0, 0.5, 0.1056], ["Ga", 0.1667, 0.8333, 0.1056], ["Ga", 0.0, 0.0, 0.1056], ["Ga", 0.1667, 0.3333, 0.1056], ["Ga", 0.3333, 0.6667, 0.1056], ["Ga", 0.3333, 0.1667, 0.1056], ["Ga", 0.5, 0.5, 0.1056], ["Ga", 0.6667, 0.8333, 0.1056], ["Ga", 0.5, 0.0, 0.1056], ["Ga", 0.6667, 0.3333, 0.1056], ["Ga", 0.8333, 0.6667, 0.1056], ["Ga", 0.8333, 0.1667, 0.1056], ["N", 0.1667, 0.6667, 0.1186], ["N", 0.3333, 1.0, 0.1186], ["N", 0.1667, 0.1667, 0.1186], ["N", 0.3333, 0.5, 0.1186], ["N", 0.5, 0.8333, 0.1186], ["N", 0.5, 0.3333, 0.1186], ["N", 0.6667, 0.6667, 0.1186], ["N", 0.8333, 1.0, 0.1186], ["N", 0.6667, 0.1667, 0.1186], ["N", 0.8333, 0.5, 0.1186], ["N", 0.0, 0.8333, 0.1186], ["N", 1.0, 0.3333, 0.1186], ["Ga", 0.1667, 0.6667, 0.1584], ["Ga", 0.3333, 1.0, 0.1584], ["Ga", 0.1667, 0.1667, 0.1584], ["Ga", 0.3333, 0.5, 0.1584], ["Ga", 0.5, 0.8333, 0.1584], ["Ga", 0.5, 0.3333, 0.1584], ["Ga", 0.6667, 0.6667, 0.1584], ["Ga", 0.8333, 1.0, 0.1584], ["Ga", 0.6667, 0.1667, 0.1584], ["Ga", 0.8333, 0.5, 0.1584], ["Ga", 0.0, 0.8333, 0.1584], ["Ga", 1.0, 0.3333, 0.1584], ["N", 0.0, 0.5, 0.1714], ["N", 0.1667, 0.8333, 0.1714], ["N", 0.0, 0.0, 0.1714], ["N", 0.1667, 0.3333, 0.1714], ["N", 0.3333, 0.6667, 0.1714], ["N", 0.3333, 0.1667, 0.1714], ["N", 0.5, 0.5, 0.1714], ["N", 0.6667, 0.8333, 0.1714], ["N", 0.5, 0.0, 0.1714], ["N", 0.6667, 0.3333, 0.1714], ["N", 0.8333, 0.6667, 0.1714], ["N", 0.8333, 0.1667, 0.1714], ["Ga", 0.0, 0.5, 0.2112], ["Ga", 0.1667, 0.8333, 0.2112], ["Ga", 0.0, 0.0, 0.2112], ["Ga", 0.1667, 0.3333, 0.2112], ["Ga", 0.3333, 0.6667, 0.2112], ["Ga", 0.3333, 0.1667, 0.2112], ["Ga", 0.5, 0.5, 0.2112], ["Ga", 0.6667, 0.8333, 0.2112], ["Ga", 0.5, 0.0, 0.2112], ["Ga", 0.6667, 0.3333, 0.2112], ["Ga", 0.8333, 0.6667, 0.2112], ["Ga", 0.8333, 0.1667, 0.2112], ["N", 0.1667, 0.6667, 0.2242], ["N", 0.3333, 1.0, 0.2242], ["N", 0.1667, 0.1667, 0.2242], ["N", 0.3333, 0.5, 0.2242], ["N", 0.5, 0.8333, 0.2242], ["N", 0.5, 0.3333, 0.2242], ["N", 0.6667, 0.6667, 0.2242], ["N", 0.8333, 1.0, 0.2242], ["N", 0.6667, 0.1667, 0.2242], ["N", 0.8333, 0.5, 0.2242], ["N", 0.0, 0.8333, 0.2242], ["N", 1.0, 0.3333, 0.2242], ["H", 0.3333, 1.0, 0.245], ["H", 0.1667, 0.1667, 0.245], ["H", 0.3333, 0.5, 0.245], ["H", 0.5, 0.8333, 0.245], ["H", 0.6667, 0.6667, 0.245], ["H", 0.6667, 0.1667, 0.245], ["H", 0.8333, 0.5, 0.245], ["H", 0.0, 0.8333, 0.245], ["H", 1.0, 0.3333, 0.245], ["La", 0.8534, 0.9597, 0.7561], ["La", 0.6919, 0.1199, 0.6975], ["O", 0.0788, 0.2363, 0.9111], ["N", 0.9004, 0.1929, 0.6133], ["O", 0.3427, 0.5835, 0.7749], ["La", 0.2169, 0.8598, 0.8206], ["O", 0.6792, 0.1704, 0.9182], ["O", 0.1611, 0.9045, 0.9676], ["O", 0.3291, 0.3318, 0.8508], ["La", 0.8471, 0.3632, 0.6316], ["O", 0.7236, 0.5006, 0.7469], ["O", 0.4423, 0.3125, 0.7714], ["O", 0.7878, 0.7619, 0.6573], ["Si", 0.8082, 0.8176, 0.9514], ["La", 0.0676, 0.1097, 0.7011], ["O", 0.0439, 0.5211, 0.6102], ["O", 0.2668, 0.0931, 0.8129], ["O", 0.431, 0.5482, 0.9226], ["O", 0.4684, 0.7229, 0.8723], ["Si", 0.6689, 0.1587, 0.9515], ["O", 0.0248, 0.5054, 0.9592], ["O", 0.454, 0.8568, 0.711], ["N", 0.6145, 0.7907, 0.6116], ["La", 0.0353, 0.845, 0.6365], ["O", 0.2281, 0.6876, 0.8539], ["O", 0.2281, 0.8706, 0.7706], ["O", 0.2099, 0.3369, 0.9636], ["O", 0.6036, 0.9371, 0.6615], ["La", 0.2356, 0.091, 0.7645], ["La", 0.14, 0.1045, 0.9415], ["La", 0.5694, 0.5701, 0.7659], ["La", 0.4777, 0.3037, 0.8191], ["O", 0.6698, 0.3055, 0.9617], ["La", 0.001, 0.4874, 0.8419], ["Si", 0.3597, 0.7858, 0.8748], ["La", 0.3814, 0.613, 0.8227], ["O", 0.1118, 0.6895, 0.7147], ["O", 0.0576, 0.0674, 0.6513], ["La", 0.6131, 0.7782, 0.6991], ["N", 0.5213, 0.3365, 0.9073], ["La", 0.4262, 0.8236, 0.7615], ["O", 0.8876, 0.335, 0.6766], ["La", 0.4236, 0.8064, 0.635], ["O", 0.9365, 0.9605, 0.9659], ["O", 0.5377, 0.1836, 0.674], ["La", 0.856, 0.1307, 0.8956], ["O", 0.2592, 0.8999, 0.6544], ["La", 0.181, 0.4593, 0.9312], ["N", 0.8225, 0.9989, 0.7073], ["La", 0.5149, 0.4222, 0.9476], ["La", 0.949, 0.8119, 0.8873], ["O", 0.2929, 0.1255, 0.7153], ["N", 0.4386, 0.9624, 0.8697], ["O", 0.8541, 0.6779, 0.6082], ["O", 0.3607, 0.1937, 0.9612], ["La", 0.5001, 0.5048, 0.8775], ["La", 0.0617, 0.4606, 0.7073], ["La", 0.4197, 0.0806, 0.9084], ["La", 0.1478, 0.2861, 0.6318], ["O", 0.3247, 0.6753, 0.961], ["O", 0.9693, 0.4423, 0.7532], ["La", 0.6217, 0.0298, 0.8356], ["La", 0.5172, 0.3078, 0.7128], ["O", 0.8133, 0.1669, 0.9624], ["O", 0.4204, 0.3668, 0.659], ["Si", 0.3823, 0.4698, 0.6765], ["O", 0.6164, 0.7885, 0.7475], ["O", 0.0958, 0.2866, 0.7296], ["N", 0.8129, 0.6686, 0.9574], ["La", 0.2854, 0.9091, 0.7021], ["O", 0.8059, 0.867, 0.9198], ["N", 0.6023, 0.1728, 0.7355], ["O", 0.6369, 0.3346, 0.6104], ["N", 0.9887, 0.6425, 0.8101], ["O", 0.9903, 0.6376, 0.9011], ["O", 0.8295, 0.7635, 0.7785], ["La", 0.5104, 0.794, 0.9309], ["O", 0.028, 0.8985, 0.8452], ["La", 0.8195, 0.7032, 0.8226], ["O", 0.6642, 0.8044, 0.9653], ["La", 0.6314, 0.5979, 0.6297], ["O", 0.3045, 0.753, 0.907], ["N", 0.5196, 0.0064, 0.9581], ["La", 0.0991, 0.1485, 0.8336], ["O", 0.0521, 0.1378, 0.7866], ["O", 0.1239, 0.3997, 0.8213], ["N", 0.3198, 0.3474, 0.5971], ["O", 0.8643, 0.3282, 0.8765], ["La", 0.1266, 0.7357, 0.9393], ["La", 0.7985, 0.9726, 0.6391], ["O", 0.4711, 0.9994, 0.6085], ["La", 0.1224, 0.376, 0.7729], ["N", 0.1542, 0.9913, 0.598], ["La", 0.7287, 0.3223, 0.7688], ["O", 0.0301, 0.9359, 0.7378], ["O", 0.745, 0.5895, 0.8729], ["N", 0.565, 0.5546, 0.8152], ["O", 0.211, 0.3983, 0.676], ["N", 0.4599, 0.8513, 0.8088], ["O", 0.6567, 0.2363, 0.8159], ["La", 0.9848, 0.6909, 0.7568], ["O", 0.1654, 0.9592, 0.911], ["La", 0.779, 0.4319, 0.9045], ["La", 0.4249, 0.1551, 0.6356], ["O", 0.4589, 0.5051, 0.7062], ["O", 0.4488, 0.6192, 0.6598], ["O", 0.8554, 0.0533, 0.854]]}, "definitions": "The barrier for holes is the channel's valence edge less the insulator's, and that for electrons is the insulator's conduction edge less the channel's. By our own rule, the glass's valence edge passes over one filled level for every 20 anions, which in oxides usually puts it 0.2 to 0.7 eV under the highest, and with nitrogen can put it further. Its conduction edge passes over up to as many empty levels that are spread over fewer than ten atoms.", "run_times": ["r²SCAN and HSE06 on the channel's crystal (4 atoms): 11 s on 16 vCPUs (Intel Xeon).", "melt, quench and vibrations of the glass with PET-MAD, 6 runs (94 atoms): 1,555 to 1,747 s each on 4 vCPUs (AMD EPYC).", "r²SCAN relaxation of the glass in the DFT code, 6 runs (94 atoms): 402 to 794 s each on 16 vCPUs (Intel Xeon).", "levels of the glass in the DFT code, once with HSE06 and twice with dielectric-dependent PBE0, 6 runs (94 atoms): 447 to 612 s each on 16 vCPUs (Intel Xeon).", "melt and quench of the insulator on the channel with PET-MAD, 10 runs (275 atoms): 1,205 to 2,449 s each on 16 vCPUs (AMD EPYC).", "r²SCAN relaxation of the stack in the DFT code, 10 runs (365 atoms): 648 to 1,659 s each on 16 vCPUs (Intel Xeon)."]}